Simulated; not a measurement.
{"formula": "SrCuSb", "space_group": "P6_3/mmc", "property": "spin–orbit splittings at the band edges", "method": {"name": "r²SCAN with spin–orbit coupling", "program": "dft", "known_error": "In our tests on 11 semiconductors with no atom heavier than tellurium, r²SCAN's split-off energies were typically 5% under the measured ones (in Carrier and Wei, arXiv:cond-mat/0403409), while its gaps are usually too narrow, and its spin splittings have had only one test against measurement (Sakano et al., arXiv:1205.3005)."}, "notes": ["The bands, and so the gap, were made self-consistent with spin–orbit coupling, with no atom moved."], "caution": "The crystal's structure or ground state is in some doubt; see the notes after the results.", "values": {"r²SCAN_gap_without_the_coupling_eV": 0.07, "r²SCAN_gap_with_the_coupling_eV": 0.0}, "structure": {"cell": {"a": 4.494, "c": 8.807}, "sites": [["Sr", "2a", 0, 0, 0], ["Cu", "2c", "1/3", "2/3", 0.25], ["Sb", "2d", "1/3", "2/3", 0.75]], "relaxed_in": "r²SCAN+rVV10", "starting_structure": "a calculated one from the Materials Project"}, "ground_state": {"method": "r²SCAN+rVV10", "program": "dft", "energy_above_hull_meV_per_atom": 0, "magnetic_order": "none"}, "notes_on_the_results": {"notes": ["With the coupling any gap is under 0.05 eV in this functional, so there are no band edges to tell of.", "HSE06 with the coupling keeps a gap, of 0.22 eV.", "The remaining notes are on the crystal's structure and ground state.", "In r²SCAN+rVV10, a gap as narrow as this crystal's is often half the real one, or less."]}, "run_times": {"this_property": ["r²SCAN single point, 2 runs (6 atoms): 3 s (75 k-points) and 9 s (405 k-points) on 4 vCPUs (AMD EPYC).", "r²SCAN single point with band energies, 3 runs (6 atoms, 196 k-points): from 5 s (bands at 9 k-points) to 9 s (bands at 77 k-points) on 4 vCPUs (AMD EPYC), summing to 20 s.", "r²SCAN+SOC single point with band energies (6 atoms, 108 k-points, with a search for the band edges): 38 s on 16 vCPUs (AMD EPYC).", "Together these used 12 vCPU-minutes."]}}